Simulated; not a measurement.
{"formula": "TiAuGa2", "space_group": "Cmcm", "property": "electric field gradients and quadrupole couplings", "method": {"name": "r²SCAN", "program": "dft", "known_error": "These runs use's own PAW data, which differ from the ground state's."}, "notes": ["The gradients are for atoms at rest. Vzz is the tensor's principal value of largest size. A coupling is the size of eQVzz/h, for the isotope's tabulated quadrupole moment Q (Stone, IAEA, INDC(NDS)-0833, 2021).", "Spin–orbit coupling is left out, which can move the gradients at and beside Au. In our tests it moved some heavy elements' by next to nothing, and Bi's in Bi₂Se₃ by over half."], "caution": "Some of these results are doubtful; see the notes after them.", "values": {"sites": {"Ti": {"Vzz_1e21_V_per_m2": -4.24, "asymmetry": 0.27, "isotope": "49Ti", "quadrupole_coupling_size_MHz": 25.3, "highest_NQR_line_MHz": 5.38}, "Au": {"Vzz_1e21_V_per_m2": -12.5, "asymmetry": 0.29, "Vzz_axis": "along b", "isotope": "197Au", "quadrupole_coupling_size_MHz": 166, "highest_NQR_line_MHz": 83.9}, "Ga": {"Vzz_1e21_V_per_m2": -4.8, "asymmetry": 0.52, "isotope": "69Ga", "quadrupole_coupling_size_MHz": 19.9, "highest_NQR_line_MHz": 10.4}}}, "structure": {"cell": {"a": 3.107, "b": 11.802, "c": 7.111}, "sites": [["Ti", "4c", 0, 0.0413, 0.25], ["Au", "4c", 0, 0.7444, 0.25], ["Ga", "8f", 0, 0.3904, 0.0525]], "relaxed_in": "r²SCAN", "starting_structure": "a calculated one from the Alexandria database"}, "ground_state": {"method": "r²SCAN", "program": "dft", "energy_above_hull_meV_per_atom": 75, "magnetic_order": "none"}, "notes_on_the_results": {"notes": ["By Löwdin's projections in the DFT code, Au's d orbitals hold 9.58 electrons, and dxy + dx²−y² − (dxz + dyz)/2 − dz² is +0.04, with z along the axis of Vzz. These counts move charge from anions to cations, so they compare only between sites with like neighbours, and to about 0.03 electron. A positive imbalance makes Vzz more positive, but uneven p orbitals, which aren't counted, often outweigh it.", "The gradient at Au is less sure than the known error says. Those of linear gold(I) were 11 to 38% too small, and those of square-planar gold(III) up to 1.9 mm/s off, most of all where the measured one is near zero.", "At Ti and Ga, a coarser mesh of k-points may change the gradient by up to a quarter, or by 0.04 × 10²¹ V/m² where it is small.", "The remaining notes are on the crystal's structure and ground state.", "The crystal lies 75 meV per atom above another structure of this formula, one from OQMD in space group P4/mmm."]}, "run_times": {"this_property": ["r²SCAN single point with electric field gradients (8 atoms, 2,916 k-points): 2.1 min on 4 vCPUs (Intel Xeon).", "r²SCAN single point with electric field gradients on a coarser k-mesh as a check (8 atoms, 1,470 k-points): 74 s on 4 vCPUs (Intel Xeon).", "r²SCAN single point (8 atoms, 875 k-points): 63 s on 4 vCPUs (Intel Xeon).", "Together these used 17 vCPU-minutes."]}}